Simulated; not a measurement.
{"material": "amorphous Ti₀.₆Y₀.₄O₁.₈ on GaN", "family": "amorphous insulators on GaN and silicon carbide", "design": {"channel": "GaN", "host": "Ti", "guest": "Y", "share": 0.4, "nitrogen": 0}, "what": "one cell of amorphous Ti₀.₆Y₀.₄O₁.₈", "formula": "Ti21Y14O63", "method": "Quenched from the melt with the learned potential PET-MAD, which also gave the vibrations, and relaxed with its cell in r²SCAN (our DFT code). The gap with vibrations is from one snapshot, so its difference from the gap at rest is noisy. A gap is at Γ. It passes over one filled level for every 20 anions, and up to as many empty ones that are spread over fewer than ten atoms. The optical permittivity is from r²SCAN in VASP.", "check_against_measurements": {"summary": "Barriers for holes were compared with 18 photoemission values from three groups, mostly of simple oxides on GaN. A change of insulator within one group's values was 0.63 eV off, against 1.03 eV for predicting no change, but among the metal oxides alone it was hardly better than predicting no change. Barriers for electrons failed the same check (1.6 eV off, no better than no change), and oxynitrides, the interface's own dipole and the other properties are unchecked.", "properties": {"barrier for holes": {"bar": "missed, with an error in a change of 0.63 eV, where 0.5 was allowed and predicting no change gives 1.03", "least_change_taken_as_resolved": "0.65 eV"}}, "failed": {"barrier for electrons": "an error in a change of 1.63 eV, against a bar of 0.50 and 1.60 for predicting no change"}}, "known_limit": "Against 12 measured cases on GaN and SiC, ten of this method's conduction edges were within about 0.8 eV, as often high as low. MgO's was about 3 eV too low, and that of an oxide of Al and Ti 1.5 eV too high. So a change in the barrier for electrons between insulators was no better than predicting none.", "caveats": ["By our own rule, a cell is partly crystallised if its cations' strongest Bragg peak is over half a perfect crystal's. Glassy ones have 0.15 to 0.4 of it, and some lie between.", "The hybrid's gaps of these glasses can miss those of real films by about 2 eV either way. Silica's is 9.9 eV against a measured 8.9 (Afanas'ev and Stesmans, 2000), and MgO's barriers on GaN are 2.3 eV for holes and 0.1 for electrons, against a measured 1.2 and 2.8 (Supardan and colleagues, 2019)."], "quench_ps": 13.8, "partly_crystallised": false, "density_g_cm3": 4.238, "optical_permittivity_zz": 4.405, "gap_ev": {"r2scan": 3.388, "hse06": 4.579, "dielectric_dependent_pbe0": 5.125, "dielectric_dependent_pbe0_with_vibrations": 4.784}, "cations": {"Ti": {"anions_around": 5.429, "median_bond_angstrom": 1.922}, "Y": {"anions_around": 7.429, "median_bond_angstrom": 2.342}}, "largest_force_left_ev_angstrom": 0.04, "structure_from_learned_potential": {"lattice_angstrom": [[10.855, 0.0, 0.0], [0.0, 10.855, 0.0], [0.0, 0.0, 10.855]], "sites_fractional": [["O", 0.4808, 0.9303, 0.1298], ["Ti", 0.3225, 0.5995, 0.367], ["Ti", 0.7078, 0.7196, 0.88], ["Ti", 0.0128, 0.6712, 0.0318], ["O", 0.1153, 0.0116, 0.9374], ["O", 0.9386, 0.3597, 0.7345], ["O", 0.8723, 0.7735, 0.3401], ["Ti", 0.7943, 0.8943, 0.4253], ["Ti", 0.1706, 0.8769, 0.8576], ["Y", 0.9039, 0.9554, 0.948], ["O", 0.3302, 0.1972, 0.5562], ["O", 0.0873, 0.8751, 0.5258], ["Ti", 0.6958, 0.2082, 0.8744], ["Y", 0.8945, 0.3412, 0.0666], ["O", 0.6117, 0.7875, 0.5028], ["O", 0.7355, 0.8817, 0.8398], ["O", 0.6778, 0.9109, 0.2946], ["O", 0.3218, 0.1011, 0.0663], ["Ti", 0.5729, 0.4479, 0.762], ["O", 0.5347, 0.4714, 0.1523], ["Y", 0.8383, 0.4682, 0.5937], ["Ti", 0.0253, 0.2226, 0.6644], ["O", 0.8602, 0.7143, 0.9559], ["O", 0.0637, 0.2636, 0.5167], ["O", 0.9193, 0.0021, 0.4076], ["Y", 0.6649, 0.0886, 0.1719], ["O", 0.8211, 0.2146, 0.203], ["O", 0.0868, 0.26, 0.064], ["O", 0.3046, 0.9823, 0.3781], ["Ti", 0.0666, 0.5315, 0.3382], ["O", 0.7898, 0.523, 0.1141], ["O", 0.6243, 0.6964, 0.0229], ["Y", 0.2973, 0.403, 0.6187], ["O", 0.4082, 0.411, 0.4242], ["O", 0.8431, 0.1611, 0.9237], ["O", 0.0067, 0.8727, 0.7737], ["Ti", 0.4622, 0.1576, 0.6805], ["O", 0.9449, 0.5495, 0.4384], ["O", 0.1723, 0.6912, 0.366], ["O", 0.2693, 0.4893, 0.2235], ["O", 0.512, 0.1337, 0.3143], ["Y", 0.3634, 0.6679, 0.8342], ["O", 0.6502, 0.5352, 0.601], ["O", 0.3829, 0.6707, 0.509], ["O", 0.1398, 0.7318, 0.9334], ["Ti", 0.4341, 0.0198, 0.9771], ["O", 0.9783, 0.5888, 0.6912], ["O", 0.411, 0.7163, 0.27], ["Ti", 0.0562, 0.4773, 0.7924], ["O", 0.8824, 0.1093, 0.6528], ["O", 0.69, 0.0377, 0.5006], ["Y", 0.1302, 0.6794, 0.5892], ["O", 0.809, 0.2887, 0.4861], ["O", 0.3427, 0.6475, 0.038], ["O", 0.3543, 0.8648, 0.9373], ["O", 0.8323, 0.8582, 0.5945], ["O", 0.7662, 0.9483, 0.0822], ["O", 0.1581, 0.3175, 0.7589], ["Ti", 0.5393, 0.6595, 0.5888], ["O", 0.0329, 0.6117, 0.1855], ["O", 0.6982, 0.5478, 0.8444], ["O", 0.5532, 0.7395, 0.7444], ["O", 0.2509, 0.8189, 0.7123], ["O", 0.4528, 0.3104, 0.7537], ["Ti", 0.2559, 0.0534, 0.2316], ["Y", 0.6421, 0.9162, 0.6691], ["Ti", 0.7163, 0.1873, 0.578], ["Y", 0.772, 0.7707, 0.1623], ["O", 0.0452, 0.3724, 0.2666], ["Ti", 0.3911, 0.4885, 0.0738], ["Y", 0.5042, 0.9327, 0.391], ["O", 0.2334, 0.8792, 0.1716], ["Ti", 0.369, 0.7994, 0.1239], ["O", 0.482, 0.4969, 0.9183], ["Ti", 0.6515, 0.5063, 0.0305], ["O", 0.2089, 0.5544, 0.742], ["Ti", 0.9708, 0.9522, 0.6305], ["O", 0.4424, 0.5347, 0.6874], ["O", 0.9785, 0.8289, 0.1086], ["Ti", 0.1955, 0.3336, 0.1771], ["O", 0.5808, 0.115, 0.9777], ["O", 0.2807, 0.2292, 0.281], ["O", 0.1895, 0.5046, 0.4752], ["O", 0.3706, 0.0845, 0.818], ["O", 0.015, 0.5022, 0.9523], ["O", 0.555, 0.2356, 0.5382], ["Y", 0.9529, 0.1977, 0.3532], ["O", 0.698, 0.3236, 0.7267], ["O", 0.1134, 0.0734, 0.6865], ["O", 0.6244, 0.1102, 0.7351], ["Y", 0.0581, 0.8556, 0.297], ["Y", 0.2572, 0.9874, 0.577], ["Ti", 0.4262, 0.247, 0.412], ["O", 0.0975, 0.0642, 0.2553], ["O", 0.6934, 0.3428, 0.9787], ["O", 0.4585, 0.9882, 0.5931], ["O", 0.2989, 0.3527, 0.0323], ["Y", 0.2107, 0.1943, 0.9147]]}, "structure_after_r2scan": {"lattice_angstrom": [[10.972, -0.294, 0.022], [-0.294, 10.785, -0.156], [0.022, -0.156, 10.797]], "sites_fractional": [["O", 0.48, 0.9321, 0.1225], ["Ti", 0.3182, 0.617, 0.3612], ["Ti", 0.7086, 0.7276, 0.8698], ["Ti", 0.988, 0.6649, 0.0405], ["O", 0.1126, 0.0065, 0.939], ["O", 0.9417, 0.3561, 0.7364], ["O", 0.8552, 0.7687, 0.3398], ["Ti", 0.7836, 0.8881, 0.4289], ["Ti", 0.1536, 0.8658, 0.8568], ["Y", 0.9017, 0.9562, 0.9463], ["O", 0.3308, 0.1872, 0.56], ["O", 0.083, 0.8671, 0.5251], ["Ti", 0.7008, 0.2125, 0.8788], ["Y", 0.9061, 0.3371, 0.0733], ["O", 0.6156, 0.7875, 0.4963], ["O", 0.7294, 0.8943, 0.8394], ["O", 0.6731, 0.9136, 0.2951], ["O", 0.3206, 0.098, 0.0668], ["Ti", 0.5678, 0.4479, 0.7531], ["O", 0.5491, 0.489, 0.1456], ["Y", 0.8367, 0.4698, 0.6094], ["Ti", 0.0287, 0.2212, 0.6664], ["O", 0.8596, 0.7298, 0.936], ["O", 0.0779, 0.2666, 0.5204], ["O", 0.9209, 0.9954, 0.4239], ["Y", 0.6649, 0.0905, 0.1749], ["O", 0.8279, 0.2152, 0.2121], ["O", 0.0939, 0.2574, 0.066], ["O", 0.3007, 0.9851, 0.3783], ["Ti", 0.0682, 0.5331, 0.342], ["O", 0.8082, 0.5587, 0.0988], ["O", 0.6257, 0.7004, 0.0123], ["Y", 0.2887, 0.3952, 0.6085], ["O", 0.4145, 0.3936, 0.4328], ["O", 0.8452, 0.1665, 0.927], ["O", 0.0039, 0.8682, 0.7677], ["Ti", 0.4631, 0.1539, 0.6787], ["O", 0.9598, 0.5587, 0.458], ["O", 0.176, 0.6996, 0.3688], ["O", 0.2832, 0.4949, 0.2239], ["O", 0.5118, 0.1249, 0.3119], ["Y", 0.3624, 0.6717, 0.8229], ["O", 0.6497, 0.5315, 0.596], ["O", 0.3929, 0.6776, 0.5028], ["O", 0.1196, 0.727, 0.941], ["Ti", 0.4324, 0.0232, 0.9763], ["O", 0.9787, 0.5871, 0.71], ["O", 0.4092, 0.7363, 0.2657], ["Ti", 0.0581, 0.4747, 0.8009], ["O", 0.8849, 0.1083, 0.6557], ["O", 0.6928, 0.0374, 0.5039], ["Y", 0.1195, 0.6728, 0.5915], ["O", 0.8194, 0.2896, 0.4933], ["O", 0.3452, 0.6441, 0.0269], ["O", 0.35, 0.864, 0.9344], ["O", 0.8237, 0.8548, 0.5991], ["O", 0.768, 0.9567, 0.0832], ["O", 0.157, 0.3157, 0.7676], ["Ti", 0.5433, 0.654, 0.581], ["O", 0.0356, 0.6186, 0.1962], ["O", 0.7015, 0.55, 0.8365], ["O", 0.555, 0.7378, 0.7375], ["O", 0.2438, 0.8123, 0.714], ["O", 0.4498, 0.3115, 0.7477], ["Ti", 0.2488, 0.0494, 0.2326], ["Y", 0.6373, 0.92, 0.669], ["Ti", 0.7172, 0.1892, 0.5809], ["Y", 0.7573, 0.779, 0.1604], ["O", 0.0504, 0.3728, 0.2682], ["Ti", 0.4044, 0.4925, 0.0669], ["Y", 0.4944, 0.9184, 0.3843], ["O", 0.2266, 0.8754, 0.1677], ["Ti", 0.3599, 0.8032, 0.1122], ["O", 0.4915, 0.493, 0.9134], ["Ti", 0.666, 0.5143, 0.0209], ["O", 0.2081, 0.5512, 0.7366], ["Ti", 0.966, 0.951, 0.6232], ["O", 0.4397, 0.5332, 0.6795], ["O", 0.9618, 0.8231, 0.1151], ["Ti", 0.2046, 0.3347, 0.1798], ["O", 0.5827, 0.1227, 0.9807], ["O", 0.2795, 0.2275, 0.2798], ["O", 0.1966, 0.5088, 0.4673], ["O", 0.3714, 0.0843, 0.8183], ["O", 0.0131, 0.4935, 0.9621], ["O", 0.5588, 0.2284, 0.539], ["Y", 0.9581, 0.1928, 0.3598], ["O", 0.6992, 0.3285, 0.7288], ["O", 0.1121, 0.0731, 0.6846], ["O", 0.6232, 0.1139, 0.7367], ["Y", 0.0478, 0.8458, 0.3009], ["Y", 0.254, 0.9801, 0.5803], ["Ti", 0.4274, 0.2332, 0.4153], ["O", 0.0916, 0.0554, 0.2602], ["O", 0.7098, 0.3494, 0.9869], ["O", 0.4557, 0.9828, 0.5915], ["O", 0.3096, 0.3493, 0.0357], ["Y", 0.2139, 0.1896, 0.9137]]}, "run_times": ["r²SCAN and HSE06 on the channel's crystal in our DFT code (4 atoms): 11 s on 16 vCPUs (Intel Xeon).", "melt, quench and vibrations of the glass with PET-MAD, 6 runs (98 atoms): 1,936 to 2,183 s each on 4 vCPUs (AMD EPYC).", "r²SCAN relaxation of the glass in our DFT code, 6 runs (98 atoms): 217 to 572 s each on 16 vCPUs (AMD EPYC, Intel Xeon).", "levels of the glass in our DFT code, once with HSE06 and twice with dielectric-dependent PBE0, 6 runs (98 atoms): 278 to 451 s each on 16 vCPUs (AMD EPYC).", "melt and quench of the insulator on the channel with PET-MAD, 10 runs (289 atoms): 900 to 3,690 s each on 16 vCPUs (AMD EPYC, Intel Xeon).", "r²SCAN relaxation of the stack in our DFT code, 10 runs (379 atoms): 328 to 873 s each on 16 vCPUs (AMD EPYC, Intel Xeon)."]}